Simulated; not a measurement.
{"formula": "Fe4RhPd4", "space_group": "I4/mmm", "property": "magnetic ground state among collinear orders", "method": {"name": "r²SCAN", "program": "dft", "known_error": "On metals of V to Ni other than oxides and halides in our tests, it told rightly whether a magnet has a net moment or is an antiferromagnet in 82 of 96, made strong magnets' net moments 14% too large on average, and gave moments to 13 of 22 that have no magnetic order. Its competing phases and elements may have used any of our builds. Put on one zero, their energies agreed within 0.13 meV per atom in nine of ten, but about one magnetic run in fifty ended in another state."}, "notes": ["The moments are spins alone, and a site's is that within a sphere whose radius is about 0.4 of its atom's shortest bond.", "Moments that are too large can reverse the polarisation's sign, as they do in iron.", "r²SCAN puts the magnetic metals Cr, Fe and Co too low in energy beside many of their compounds, so one that has been made can seem unstable, most of all where that element is among its competing phases.", "In our tests r²SCAN made most magnetic metals' net moments too large, a few by over half. A weak moment can be several times too large, and even a large one may not be real."], "caution": "Some of these results are doubtful; see the notes after them.", "structure": {"cell": {"a": 7.865, "c": 4.028}, "sites": [["Fe", "8i", 0.3336, 0, 0], ["Rh", "2a", 0, 0, 0], ["Pd", "8h", 0.3298, 0.3298, 0]], "relaxed_in": "r²SCAN", "starting_structure": "a calculated one from the Alexandria database"}, "values": {"magnetic_order": "ferromagnetic", "kind_of_order_is_decided_in_this_method": true, "net_moment_μB_per_formula_unit": 15.23, "magnetisation_T": 1.42, "site_moments_μB": {"Fe": 3.32, "Rh": 0.97, "Pd": 0.38}, "spin_polarisation_at_fermi_level_percent": -46, "list_of_orders": [{"order": "parallel spins", "energy_meV_per_magnetic_atom": 0}, {"order": "spins opposed in none of the Fe–Fe pairs at 2.62 Å, none at 2.74 Å and half at 3.71 Å", "energy_meV_per_magnetic_atom": 65}, {"order": "spins opposed in none of the Fe–Fe pairs at 2.62 Å, half at 2.74 Å and none at 3.71 Å", "energy_meV_per_magnetic_atom": 124}, {"order": "spins opposed in none of the Fe–Fe pairs at 2.62 Å, none at 2.74 Å and all at 3.71 Å", "energy_meV_per_magnetic_atom": 127}, {"order": "spins opposed in all of the Fe–Fe pairs at 2.62 Å, half at 2.74 Å and none at 3.71 Å", "energy_meV_per_magnetic_atom": 211}]}, "ground_state": {"method": "r²SCAN", "program": "dft", "energy_above_hull_meV_per_atom": 87}, "notes_on_the_results": {"notes": ["By their coarse meshes of k-points, the list's energies can be several meV off.", "The polarisation is averaged over about 0.1 eV, and is negative since it favours the minority spin.", "This is the lowest state found from 14 collinear starts. The list's distances and energies, per Fe, are from rougher runs with fewer k-points, on the structure relaxed from parallel spins. With the two compared states relaxed and with the full k-points, the best other state lies 64 meV per Fe higher. The list leaves out further states, from +221 up.", "The ground state leaves out spin–orbit coupling, which is strong on Rh, and can change or remove the moments, and with them the order and any gap."]}}